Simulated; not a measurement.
{"series": "Al0.75Sc0.25N with 3 X on cation sites and 1 cation vacancy, in a cell of 48 formula units, as a film at -3% strain", "what_changes": "the element X", "about": "These values are gathered from the members' own records, and the series may have further members that aren't given here. A pair of members is compared in the methods that have both. The methods disagree on it if two put it in opposite orders, each by more than any stated margin, and it's otherwise too close to tell if one is within that margin. Signs are counted likewise. A percentage is null where the mean size is within the margin. Agreement between methods doesn't show that they're right.", "quantities": [{"quantity": "the wurtzite phase's gap, in eV", "methods_and_checks": ["DFT, from structures that the learned potential PET-MAD proposed. Each semilocal functional has its own relaxations, and any other method is a single point on those of r²SCAN+rVV10. A film is a bulk cell, strained from its own composition's stress-free wurtzite phase. The gap counts a defect's level. The nearest checks against measurements follow. The HSE06 gap, against AlScN, AlBN, AlYN and ZnMgO films: 12% off on 13 values (mark 10%); the changes are 39% off; 7 of 8 go the right way. This missed our marks."], "members": [{"member": "Hf", "r²SCAN+rVV10": 2.7, "r²SCAN": 2.7, "PBEsol": 2.36, "LDA": 2.37, "HSE06": 3.51}, {"member": "Zr", "r²SCAN+rVV10": 2.63, "r²SCAN": 2.63, "PBEsol": 2.3, "LDA": 2.31, "HSE06": 3.43}, {"member": "Si", "r²SCAN+rVV10": 3.05, "r²SCAN": 3.07, "PBEsol": 2.63, "LDA": 2.62, "HSE06": 3.86}], "agreement": {"margin": 0.03, "all methods": {"on_each_member's_sign": {"agree": 3, "disagree": 0}, "on_each_pair's_order": {"agree": 3, "disagree": 0}}, "r²SCAN against r²SCAN+rVV10": {"on_each_member's_sign": {"agree": 3, "disagree": 0}, "on_each_pair's_order": {"agree": 3, "disagree": 0}, "mean_difference": 0.00667, "mean_absolute_difference_as_percent_of_the_mean_size": 0.2, "mean_absolute_difference_in_changes_between_members_as_percent_of_their_mean_size": 4.8}, "PBEsol against r²SCAN+rVV10": {"on_each_member's_sign": {"agree": 3, "disagree": 0}, "on_each_pair's_order": {"agree": 3, "disagree": 0}, "mean_difference": -0.363, "mean_absolute_difference_as_percent_of_the_mean_size": 13.0, "mean_absolute_difference_in_changes_between_members_as_percent_of_their_mean_size": 21.4}, "LDA against r²SCAN+rVV10": {"on_each_member's_sign": {"agree": 3, "disagree": 0}, "on_each_pair's_order": {"agree": 3, "disagree": 0}, "mean_difference": -0.36, "mean_absolute_difference_as_percent_of_the_mean_size": 12.9, "mean_absolute_difference_in_changes_between_members_as_percent_of_their_mean_size": 26.2}, "HSE06 against r²SCAN+rVV10": {"on_each_member's_sign": {"agree": 3, "disagree": 0}, "on_each_pair's_order": {"agree": 3, "disagree": 0}, "mean_difference": 0.807, "mean_absolute_difference_as_percent_of_the_mean_size": 28.9, "mean_absolute_difference_in_changes_between_members_as_percent_of_their_mean_size": 2.4}}}, {"quantity": "the barrier to uniform reversal by the layered hexagonal structure, in meV per formula unit", "methods_and_checks": ["DFT, from structures that the learned potential PET-MAD proposed. Each semilocal functional has its own relaxations, and any other method is a single point on those of r²SCAN+rVV10. A film is a bulk cell, strained from its own composition's stress-free wurtzite phase. A barrier is its top over the starting state, so it leaves out the larger climb from any lower structure on the way. Barriers have no measured values. The nearest checks against measurements follow, for r²SCAN+rVV10. The steepest slope of a uniform reversal's energy against its polarisation, in stress-free cells, against alloy films' coercive fields: 4.0 times as large on 9 values (mark 50%). This missed our marks. In clamped AlScN it's 6 times. Films switch by nuclei and moving walls. That slope's relative changes, against those of coercive fields: the changes are 39% off; 12 of 14 go the right way. This met our marks."], "members": [{"member": "Hf", "r²SCAN+rVV10": 390.6, "r²SCAN": 395.6, "PBEsol": 344.1, "LDA": 345.7, "HSE06": 386.9}, {"member": "Zr", "r²SCAN+rVV10": 391.1, "r²SCAN": 395.7, "PBEsol": 344.4, "LDA": 347.6, "HSE06": 384.1}, {"member": "Si", "r²SCAN+rVV10": 492.9, "r²SCAN": 496.5, "PBEsol": 452.0, "LDA": 458.9, "HSE06": 490.2}], "agreement": {"margin": 2.0, "all methods": {"on_each_member's_sign": {"agree": 3, "disagree": 0}, "on_each_pair's_order": {"agree": 2, "disagree": 0, "too_close_to_tell": 1}}, "r²SCAN against r²SCAN+rVV10": {"on_each_member's_sign": {"agree": 3, "disagree": 0}, "on_each_pair's_order": {"agree": 2, "disagree": 0, "too_close_to_tell": 1}, "mean_difference": 4.4, "mean_absolute_difference_as_percent_of_the_mean_size": 1.0, "mean_absolute_difference_in_changes_between_members_as_percent_of_their_mean_size": 1.4}, "PBEsol against r²SCAN+rVV10": {"on_each_member's_sign": {"agree": 3, "disagree": 0}, "on_each_pair's_order": {"agree": 2, "disagree": 0, "too_close_to_tell": 1}, "mean_difference": -44.7, "mean_absolute_difference_as_percent_of_the_mean_size": 10.5, "mean_absolute_difference_in_changes_between_members_as_percent_of_their_mean_size": 5.7}, "LDA against r²SCAN+rVV10": {"on_each_member's_sign": {"agree": 3, "disagree": 0}, "on_each_pair's_order": {"agree": 2, "disagree": 0, "too_close_to_tell": 1}, "mean_difference": -40.8, "mean_absolute_difference_as_percent_of_the_mean_size": 9.6, "mean_absolute_difference_in_changes_between_members_as_percent_of_their_mean_size": 10.7}, "HSE06 against r²SCAN+rVV10": {"on_each_member's_sign": {"agree": 3, "disagree": 0}, "on_each_pair's_order": {"agree": 2, "disagree": 0, "too_close_to_tell": 1}, "mean_difference": -4.47, "mean_absolute_difference_as_percent_of_the_mean_size": 1.1, "mean_absolute_difference_in_changes_between_members_as_percent_of_their_mean_size": 4.2}}}, {"quantity": "the barrier on the lowest free path found, in meV per formula unit", "methods_and_checks": ["DFT, from structures that the learned potential PET-MAD proposed. Each semilocal functional has its own relaxations, and any other method is a single point on those of r²SCAN+rVV10. A film is a bulk cell, strained from its own composition's stress-free wurtzite phase. A barrier is its top over the starting state, so it leaves out the larger climb from any lower structure on the way. On a free path the rows of atoms needn't reverse in step, so its barrier depends on the cell's size. The main method is r²SCAN+rVV10. The other methods have only the saddle that is highest in the main one. Barriers have no measured values. The nearest checks against measurements follow, for r²SCAN+rVV10. The steepest slope of a uniform reversal's energy against its polarisation, in stress-free cells, against alloy films' coercive fields: 4.0 times as large on 9 values (mark 50%). This missed our marks. In clamped AlScN it's 6 times. Films switch by nuclei and moving walls. That slope's relative changes, against those of coercive fields: the changes are 39% off; 12 of 14 go the right way. This met our marks."], "members": [{"member": "Hf", "r²SCAN+rVV10": 78.3, "r²SCAN": 73.7, "PBEsol": 76.4, "LDA": 80.6, "HSE06": 71.6}, {"member": "Zr", "r²SCAN+rVV10": 75.7, "r²SCAN": 71.5, "PBEsol": 72.4, "LDA": 76.4, "HSE06": 70.5}, {"member": "Si", "r²SCAN+rVV10": 66.8, "r²SCAN": 60.9, "PBEsol": 67.3, "LDA": 72.0, "HSE06": 60.2}], "agreement": {"margin": 2.0, "all methods": {"on_each_member's_sign": {"agree": 3, "disagree": 0}, "on_each_pair's_order": {"agree": 2, "disagree": 0, "too_close_to_tell": 1}}, "r²SCAN against r²SCAN+rVV10": {"on_each_member's_sign": {"agree": 3, "disagree": 0}, "on_each_pair's_order": {"agree": 3, "disagree": 0}, "mean_difference": -4.9, "mean_absolute_difference_as_percent_of_the_mean_size": 6.7, "mean_absolute_difference_in_changes_between_members_as_percent_of_their_mean_size": 14.8}, "PBEsol against r²SCAN+rVV10": {"on_each_member's_sign": {"agree": 3, "disagree": 0}, "on_each_pair's_order": {"agree": 3, "disagree": 0}, "mean_difference": -1.57, "mean_absolute_difference_as_percent_of_the_mean_size": 2.6, "mean_absolute_difference_in_changes_between_members_as_percent_of_their_mean_size": 33.0}, "LDA against r²SCAN+rVV10": {"on_each_member's_sign": {"agree": 3, "disagree": 0}, "on_each_pair's_order": {"agree": 3, "disagree": 0}, "mean_difference": 2.73, "mean_absolute_difference_as_percent_of_the_mean_size": 3.7, "mean_absolute_difference_in_changes_between_members_as_percent_of_their_mean_size": 39.1}, "HSE06 against r²SCAN+rVV10": {"on_each_member's_sign": {"agree": 3, "disagree": 0}, "on_each_pair's_order": {"agree": 2, "disagree": 0, "too_close_to_tell": 1}, "mean_difference": -6.17, "mean_absolute_difference_as_percent_of_the_mean_size": 8.4, "mean_absolute_difference_in_changes_between_members_as_percent_of_their_mean_size": 13.0}}}, {"quantity": "the polarisation that reverses by the layered hexagonal structure, in μC/cm²", "methods_and_checks": ["DFT, from structures that the learned potential PET-MAD proposed. Each semilocal functional has its own relaxations, and any other method is a single point on those of r²SCAN+rVV10. A film is a bulk cell, strained from its own composition's stress-free wurtzite phase. The nearest checks against measurements follow, for r²SCAN+rVV10. The polarisation, against the remanent one of AlScN, AlBN, AlYN, AlGdN, GaScN and ZnMgO films: 7% off on 15 values (mark 10%); the changes are 37% off; 6 of 6 go the right way. This met our marks."], "members": [{"member": "Hf", "r²SCAN+rVV10": 119.8, "r²SCAN": 119.8, "PBEsol": 118.7, "LDA": 121.5}, {"member": "Zr", "r²SCAN+rVV10": 121.1, "r²SCAN": 121.2, "PBEsol": 120.0, "LDA": 121.2}, {"member": "Si", "r²SCAN+rVV10": 132.7, "r²SCAN": 132.6, "PBEsol": 132.1, "LDA": 133.9}], "agreement": {"margin": 0.3, "all methods": {"on_each_member's_sign": {"agree": 3, "disagree": 0}, "on_each_pair's_order": {"agree": 2, "disagree": 0, "too_close_to_tell": 1}}, "r²SCAN against r²SCAN+rVV10": {"on_each_member's_sign": {"agree": 3, "disagree": 0}, "on_each_pair's_order": {"agree": 3, "disagree": 0}, "mean_difference": 0.0, "mean_absolute_difference_as_percent_of_the_mean_size": 0.1, "mean_absolute_difference_in_changes_between_members_as_percent_of_their_mean_size": 1.6}, "PBEsol against r²SCAN+rVV10": {"on_each_member's_sign": {"agree": 3, "disagree": 0}, "on_each_pair's_order": {"agree": 3, "disagree": 0}, "mean_difference": -0.933, "mean_absolute_difference_as_percent_of_the_mean_size": 0.7, "mean_absolute_difference_in_changes_between_members_as_percent_of_their_mean_size": 3.9}, "LDA against r²SCAN+rVV10": {"on_each_member's_sign": {"agree": 3, "disagree": 0}, "on_each_pair's_order": {"agree": 2, "disagree": 0, "too_close_to_tell": 1}, "mean_difference": 1.0, "mean_absolute_difference_as_percent_of_the_mean_size": 0.8, "mean_absolute_difference_in_changes_between_members_as_percent_of_their_mean_size": 12.4}}}]}